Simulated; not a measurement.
{"formula": "Ti2GeSi", "space_group": "Amm2", "property": "surface energy and work function", "of": {"face": "(1 1 1)", "terminations": ["Si, with Ti at 0.13 Å beneath it as cut", "Ge, with Ti at 0.14 Å beneath it as cut"]}, "method": {"name": "r²SCAN on a slab", "program": "dft", "known_error": "In our r²SCAN tests, work functions were 0.2 eV too low on average and up to 0.7 (37 faces of 16 crystals), and five elements' mean surface energies within 21% of measurement; compounds' are untested."}, "notes": ["The surface stress is rough: in our test on one face of a metal, it went from 0.8 to 1.9 N/m with the mesh and the thickness.", "The cut breaks 12.0 Ti–Ge (2.60 to 2.80 Å), 12.0 Ti–Si (2.59 to 2.83 Å), 12.0 Ti–Ti (3.25 to 3.26 Å) and 4.0 Ge–Si (2.46 Å) bonds per nm², for the two new faces together.", "The slab's two sides differ, so its energy and stress are their means, and any pair of numbers is in the order of the terminations.", "The slab is bare and stoichiometric. A learned potential (PET-OMat) chose its cut and starting positions, from which r²SCAN relaxed it, with its middle held. A reconstruction may have been missed, and no other thickness was tried."], "structure": {"cell": {"a": 3.633, "b": 3.563, "c": 9.473}, "sites": [["Ti", "2a", 0, 0, 0], ["Ti", "2b", 0.5, 0, 0.2858], ["Ge", "2a", 0, 0, 0.7285], ["Si", "2b", 0.5, 0, 0.5533]], "relaxed_in": "r²SCAN", "starting_structure": "a calculated one from the Alexandria database", "slab": {"atoms": 24, "thickness_A": 14.7, "surface_cell": {"a": 5.06, "b": 5.09, "gamma": 104.3}}}, "values": {"mean_surface_energy_J_per_m2": 1.33, "work_function_eV": [4.41, 4.41], "mean_tensile_surface_stress_averaged_over_directions_N_per_m": 2.4, "outer_atoms_move_out_from_slab_middle_A": [{"Si": 0.07}, {"Ge": 0.17}]}, "ground_state": {"method": "r²SCAN", "program": "dft", "energy_above_hull_meV_per_atom": 34, "magnetic_order": "none"}, "run_times": {"this_property": ["The learned potential PET-OMat, first guess at the structure, which DFT may not use (4 atoms): 7 s on 4 vCPUs (AMD EPYC).", "The learned potential PET-OMat, screening and relaxations of candidate slabs, 3 runs (at most 112 atoms): from 23 s (1 face) to 1.9 min (12 faces) on 16 vCPUs, summing to 2.9 min.", "r²SCAN relaxation in a fixed cell, 4 runs (cell with vacuum, 5 steps): from 14 s (12 atoms, 110 k-points) to 51 s (24 atoms, 64 k-points) on 16 vCPUs (AMD EPYC), summing to 1.8 min.", "r²SCAN single point, 2 runs (cell with vacuum): 30 s (16 atoms, 256 k-points) and 47 s (24 atoms, 121 k-points) on 16 vCPUs (AMD EPYC).", "r²SCAN single point, 5 runs: from 41 s (4 atoms, 4,608 k-points) to 62 s (4 atoms, 3,267 k-points) on 4 vCPUs (AMD EPYC), summing to 4.4 min.", "Together these used 1.9 vCPU-hours.", "These runs were for 4 cuts of its faces together."]}}